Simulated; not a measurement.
{"formula": "RbFeS2", "space_group": "Immm", "property": "lattice thermal conductivity", "of": {"temperature_K": 300}, "method": {"name": "harmonic phonons by finite displacements in r²SCAN+rVV10", "program": "Our DFT code for the forces and phonopy 4.13 for the interpolation, with our own scripts for the force constants and sums", "known_error": "In our tests of r²SCAN, 11 of 136 crystals with a measured structure had an imaginary mode, and in 7 crystals whose lowest mode was at 20i to 73i cm⁻¹, VASP's lay within 9 cm⁻¹ of it."}, "notes": ["The remaining notes are on the crystal's structure and ground state.", "A real form can lie above another if it is made at high pressure or temperature. DFT can also misrank two forms, as r²SCAN puts rutile above anatase, and hcp Co above bcc.", "Without a U, the gap in r²SCAN+rVV10 of a compound with moments on an open d shell can be several times too narrow.", "r²SCAN+rVV10 can choose the wrong magnetic order, or give one to a crystal that really has none."], "caution": "Some of these results are doubtful; see the notes after them.", "values": {"conductivity_W_per_m_K": null}, "structure": {"cell": {"a": 5.386, "b": 6.854, "c": 11.232}, "sites": [["Rb", "4i", 0, 0, 0.3282], ["Fe", "4e", 0.2492, 0, 0], ["S", "4g", 0, 0.257, 0], ["S", "4j", 0.5, 0, 0.1583]], "relaxed_in": "r²SCAN+rVV10", "starting_structure": "a calculated one from the Materials Project"}, "ground_state": {"method": "r²SCAN+rVV10", "program": "our DFT code", "energy_above_hull_meV_per_atom": 8, "magnetic_order": "antiferromagnetic"}, "notes_on_the_results": {"notes": ["No conductivity was calculated, since the Boltzmann equation needs every phonon to be real.", "There are imaginary modes at 1 of the 5 wavevectors that were calculated. The lowest calculated mode is 13i cm⁻¹ at Γ. It has 64% of its kinetic energy on S and 36% on Rb. S moves furthest. So the crystal would probably distort at 0 K, unless zero-point motion prevents it. Heat can make such a structure stable, which harmonic phonons can't show.", "The remaining notes are on the crystal's structure and ground state.", "The crystal lies 8 meV per atom above another structure of this formula, one from the Materials Project in space group C2/c."]}, "run_times": {"this_property": ["Our DFT code, r²SCAN+rVV10 single point (8 atoms, 128 k-points, spin-polarised): 30 s on 4 vCPUs (AMD EPYC).", "Our DFT code, r²SCAN+rVV10 single point, 35 runs (spin-polarised): from 11 s (8 atoms, 128 k-points) to 28 s (16 atoms, 64 k-points) on 16 vCPUs (AMD EPYC), summing to 12 min.", "Our DFT code, PBEsol+U single point, 2 runs (8 atoms, spin-polarised): 8 s (48 k-points) and 19 s (240 k-points) on 4 vCPUs (AMD EPYC).", "Our DFT code, PBEsol+U relaxation (8 atoms, 48 k-points, spin-polarised, 6 steps): 17 s on 4 vCPUs (AMD EPYC).", "Our DFT code, PBEsol+U single point with band energies, 3 runs (8 atoms, 240 k-points, spin-polarised): from 18 s (bands at 11 k-points) to 30 s (bands at 63 k-points) on 4 vCPUs (AMD EPYC), summing to 71 s.", "Our DFT code, PBEsol+U DFPT permittivity and Born charges with their ground state (8 atoms, 120 k-points, further k-points of its own for the field's response, spin-polarised): 37 s on 16 vCPUs (AMD EPYC).", "phonopy, phonon spectrum and thermal properties from given force constants (8 atoms): 4 s on 4 vCPUs (AMD EPYC).", "phonopy, phonon density of states from given force constants (8 atoms): 3 s on 4 vCPUs (AMD EPYC).", "Together these used 3.6 vCPU-hours."]}}